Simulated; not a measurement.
{"formula": "CsK2Ho(PO4)2", "space_group": "P-3m1", "property": "point defect", "of": {"defect": "Tb on Ho's site"}, "method": {"name": "HSE06 supercell at one k-point, with the atoms held where r²SCAN left them after a search in PBEsol, and corrected for its size, with the 4f electrons of Tb held in the core, as many as Tb³⁺ has", "program": "VASP 6.6.1, with our DFT code for the band gap and the permittivities, and pydefect 0.10.1 for the correction", "known_error": "This sort of defect wasn't checked systematically, but donors' levels deeper than 0.1 eV were 0.3 eV from measured ones on average, and anion vacancies' 0.5 eV; any level at which the 4f shell of Tb gains or loses an electron is missing, and so is any charge that needs one."}, "notes": ["Charges from +2 to −2 were calculated, in a supercell of 56 atoms whose images lie 9.8 Å apart. There, at one mean-value k-point, away from Γ, VASP relaxed twelve defect structures with PBEsol, and then, with r²SCAN, the best at each charge that the defect held. A relaxation stops, often at its first step in the second functional, once it is predicted to gain under 4 meV more in the first or 8 meV in the second, and that gain is counted. One that runs out of steps may have up to 50 meV left. The size correction (after Kumagai and Oba) uses a static permittivity of 8.0 to 8.7 by axis.", "An electron that might trap itself beside it wasn't sought.", "The remaining notes are on the crystal's structure and ground state.", "Ho is calculated as trivalent, with its 4f electrons held in the core, so their moment and levels are left out. Its PAW file is pslibrary's, regenerated with an added f projector that was set by agreement with VASP.", "The gap in r²SCAN is usually too narrow, but the 4f levels that are left out, above all Pr's and Tb's, can really lie inside a wide gap, and make the real one narrower still."], "caution": "Some of these results are doubtful; see the notes after them.", "structure": {"cell": {"a": 5.651, "c": 7.955}, "sites": [["Cs", "1a", 0, 0, 0], ["K", "2d", "1/3", "2/3", 0.254], ["Ho", "1b", 0, 0, 0.5], ["P", "2d", "1/3", "2/3", 0.7313], ["O", "2d", "1/3", "2/3", 0.9214], ["O", "6i", 0.1849, 0.8151, 0.6624]], "relaxed_in": "r²SCAN", "starting_structure": "a measured one from the Crystallography Open Database"}, "values": {"stable_charges": null, "transition_levels": null}, "ground_state": {"method": "r²SCAN", "program": "our DFT code", "energy_above_hull_meV_per_atom": 0, "magnetic_order_without_4f_moments": "none"}, "notes_on_the_results": {"notes": ["VASP then ran HSE06 on two of the defect's structures and on the perfect cell, with the atoms held. Those are the states that were stable in r²SCAN or might become so, and the hybrid hasn't tested any other charge. The valence-band top is the perfect cell's highest level, moved by r²SCAN's step from its k-point to the true top, and the gap of 6.8 eV is HSE06's by our DFT code. The 4f electrons of Ho are held in the core, so any band edge, level or trapping that they would bring is left out.", "Its levels in HSE06 aren't settled, since the study in r²SCAN, with self-interaction taken out, traps a hole on it, and the hybrid binds it less than that study does, and by under 0.6 eV if at all, on a structure from that study.", "Counting from the valence-band top, the study from r²SCAN's energies, in the same gap, has (+1/0) at 1.07 eV. That study's energy at a charge of +1 isn't plain r²SCAN's, whose self-interaction tends to spread a carrier. The trapped hole's energy is taken from its orbital, as calculated in the same structure without that carrier. Not all of that study's levels are settled.", "These further numbers aren't settled. By HSE06's own states, at +1 and 0, (+1/0) lies 0.07 eV above the valence-band top. The energy of so spread a hole depends on the cell. At its one k-point, the perfect crystal's highest filled level lies 0.03 eV below the valence-band top, and the hole gains up to 0.15 eV by exchange with itself."]}, "run_times": {"this_property": ["Our DFT code, r²SCAN single point (14 atoms, 48 k-points): 7 s on 4 vCPUs (AMD EPYC).", "Our DFT code, HSE06 single point with band energies (14 atoms, 36 k-points, bands at 1 k-point): 33 s on 16 vCPUs (AMD EPYC).", "Our DFT code, r²SCAN single point with band energies (14 atoms, 100 k-points, bands at 4 k-points): 12 s on 4 vCPUs (AMD EPYC).", "Our DFT code, r²SCAN DFPT Γ-point phonons, permittivity and Born charges with their ground state (14 atoms, 48 k-points): 2.5 min on 16 vCPUs (AMD EPYC).", "pydefect, finite-size charge corrections, 14 runs: 2 to 3 s each on 4 vCPUs, summing to 30 s.", "Its runs, timed or not, include those on the perfect crystal, and the semilocal search for the defect's structures."]}}